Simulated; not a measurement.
{"film": "amorphous In–Ga–Zn oxide (In:Ga:Zn = 3:1:2)", "defect": "two H in an oxygen vacancy", "method": "Plane-wave PAW DFT in VASP 6.6.1, with the potentials In_d, Ga_d_GW, Zn, O and H, at 450 eV, in a periodic amorphous cell of about 72 metal atoms, made self-consistent at the one k-point (¼, ¼, ¼). Each run begins with a rough one in PBEsol, which in a charged cell gives a BRMIX warning, as it starts from neutral atoms. Every run is a single point at a structure that r²SCAN relaxed in our DFT code, in a cell that a learned potential had quenched. A defect's structure is a minimum from a search about one site. It needn't be the lowest there, nor its charge the stable one. The cell has one defect for about 100 O, and a uniform background cancels any charge. Its O are matched to the perfect film's by the least movement, which also names any vacant site, and a distance from the defect is from the nearest of that site and its H. r²SCAN and LAK are meta-GGAs, and HSE06 is a screened hybrid. A shift is a core electron's binding energy, as XPS sees it, less its element's mean in the perfect cell. An initial-state shift has no hole, and is that of the depth of r²SCAN's 1s level, for the metals too. A shift with the hole comes from the cost in total energy of taking an electron from one atom's O 1s, In 3d, Ga 2p or Zn 2p shell and out of the cell, while the valence electrons relax, without spin, and the atoms and the other core electrons are held. That cost less the 1s level's depth is set against its mean over eight O, or two atoms of that metal, drawn at random from the perfect cell, and the difference is added to the initial-state shift. A defect's cell is aligned with the perfect one on the levels of the half of the atoms that lie furthest from the defect. The atoms described are any hydroxyl's O, the nearest metal to any H on metal and, where electrons are trapped, the nearby metal or pair of metals whose spheres gain most s electrons in r²SCAN. Beside an H, those must also match the metals that hold the electrons in our DFT code. If that leaves no O or no metal, the most changed one is added, which is that within 4 Å whose 1s level the defect moves most, up or down. In, Ga and Zn count as bonded to O within 2.65, 2.35 and 2.5 Å, and to H within 2.45, 2.2 and 2.25, and H to O within 1.3.", "film's_making": "The film is modelled by 7 cubic, periodic and stoichiometric cells of 168 atoms, with no surface and no hydrogen of their own. A learned potential cooled each from a melt, at 10 K/ps from 1,900 to 700 K, at no pressure. 1 more of this film's cells was dropped for beginning to crystallise. r²SCAN relaxed the cells to zero pressure, though a cube keeps a shear stress of about 1 GPa, and aged them: it put a vacancy (neutral, and +2) or a proton at each O, or a hydride beside each metal atom, relaxed, undid that and relaxed again, and kept any form that was over 0.04 eV lower with no O–O or metal–metal bond. A wider search can still find lower ones. A sputtered or ALD film isn't made so, and its structure may differ.", "known_errors": "An initial-state shift can have the wrong sign beside a defect: in our first 450 or so defects, r²SCAN's hole added 0.4 to 1.0 eV at a hydroxyl, and took 0.3 to 1.0 eV from a metal with trapped electrons, 0.2 ± 0.1 from a hydride's metal and 0.1 ± 0.2 from an O beside a vacancy. Beside a charged defect that was alone, with no free carriers, the shifts would be roughly 0.2 eV higher for each positive charge and lower for each negative one, which can be 100% of them, and that isn't added. The few drawn atoms leave the zero of the shifts with a hole unsure by about 0.04 eV, or 8% of a shift of 0.5 eV. In five defects' cells, a cutoff of 600 eV or four k-points moved r²SCAN's shifts by at most 0.01 eV, or 2% of their mean size. Between gases, such shifts were within about 5% of those of PySCF with all electrons, though each metal had only two or three gases. No larger cell was tried, and no second code has repeated a film.", "lab_check": "Against hydroxyls' measured O 1s shifts in eight crystalline hydroxides and oxyhydroxides, r²SCAN's were 14% (0.16 eV) off on average, mostly too small, which passes our bar of 25%. LAK's and HSE06's were 12% off. In amorphous InGaZnO₄, ZnGa₂O₄ and ZnAl₂O₄, seven separations of O 1s from a metal's line, less the same in that metal's own oxide, were 92% (0.23 eV) off in r²SCAN, which misses that bar, though the sources themselves scatter by 0.1 to 0.3 eV. The shifts of metal–metal bonds in GaSe and InSe had the right sign and were 33% too small, but are too few for a test. No shift at a vacancy or a hydride was checked.", "series": "XPS shifts: pairs of H in oxygen vacancies in amorphous In–Ga–Zn oxide (In:Ga:Zn = 3:1:2)", "cell": {"name": "cell 3, site 135", "atoms_with_no_defect": "In36 Ga12 Zn24 O96", "side_Å": 13.04, "film's_density_g/cm³": 6.19}, "charge": "+2", "hydrogen_is": "one H on metal and a hydroxyl", "metals_about_the_vacant_site_in_the_perfect_film": "In2Ga", "atoms_within_4_Å_of_the_defect_or_described_below,_by_their_numbers_in_this_cell,_xyz_in_Å": "the vacant site: -0.05 0.22 -0.18; H 167: 0.00 0.00 0.00; H 168: -1.91 0.05 0.52; O 142: -2.44 0.73 0.07; Ga 45: 0.55 -1.50 0.06; In 14: 0.80 1.95 0.82; O 124: -0.02 2.33 -1.05; In 12: -1.47 1.17 -1.93; In 10: -4.35 -0.27 -0.08; Zn 65: -2.98 0.88 2.75; O 72: -3.24 -2.15 -0.09; O 123: 2.38 -1.35 -0.10; O 102: 0.41 -2.02 1.81; O 91: -4.06 -0.60 2.19; O 106: 1.84 0.58 2.17; O 135: -0.23 -2.68 -1.14; O 131: -1.06 0.72 3.28; Ga 40: -2.06 -2.27 -1.44; O 79: -1.75 -0.79 -2.51; Zn 70: 0.46 -0.62 3.13; Ga 36: 3.20 -0.49 1.33; O 147: -3.36 1.88 -2.44; O 128: -3.54 2.76 2.57; O 139: 2.36 3.13 0.04; O 136: -0.13 3.47 1.89; O 83: -5.47 1.56 0.06", "atoms": [{"line": "O 1s of atom 142", "is": "a hydroxyl's O", "neighbours_(and_how_many_O_each_metal_has)": "In at 2.17 Å (6 O), In at 2.27 Å (5 O); H at 0.966 Å", "from_the_defect_Å": 0.97, "in_the_perfect_film": "Zn at 1.97 Å (4 O), In at 2.10 Å (6 O), In at 2.25 Å (6 O), In at 2.60 Å (6 O)", "moved_from_there_Å": 0.57, "initial-state_shift_in_r²SCAN_eV": 0.61, "of_which_the_change_from_the_perfect_film_eV": 1.32, "shift_with_the_hole_eV": {"r²SCAN": 1.26, "LAK": 1.43, "HSE06": 1.27}}, {"line": "Ga 2p of atom 45", "is": "the nearest metal to an H on metal", "neighbours": "O at 1.83, 1.84 and 1.85 Å; H at 1.60 Å; nearest metal Ga at 3.10 Å", "from_the_defect_Å": 1.6, "in_the_perfect_film": "O at 1.80, 1.85, 1.85 and 1.86 Å; nearest metal Ga at 3.10 Å", "moved_from_there_Å": 0.05, "initial-state_shift_in_r²SCAN_eV": 0.64, "of_which_the_change_from_the_perfect_film_eV": 0.56, "shift_with_the_hole_eV": {"r²SCAN": 0.49, "LAK": 0.5, "HSE06": 0.51}}], "other_atoms_within_4_Å": {"columns": "the atom (and its neighbours), its distance from the defect in Å, its initial-state shift in r²SCAN, and the change in that from the perfect film, in eV", "rows": ["In 14 (4 O and 1 H, was 5 O) 2.17 0.97 0.60", "O 124 (In3, was In3Zn) 2.29 0.05 0.56", "In 12 (5 O, was 6 O) 2.45 -0.03 0.40", "In 10 (6 O) 2.53 -0.19 0.18", "Zn 65 (4 O) 2.61 -0.09 0.24", "O 72 (In2Ga) 2.64 -0.05 0.06", "O 123 (InGa2) 2.74 0.64 0.20", "O 102 (InGaZn) 2.74 0.34 0.11", "O 91 (In2Zn) 2.80 -0.42 0.29", "O 106 (InGaZn2) 2.91 1.34 0.39", "O 135 (Ga3) 2.92 0.90 0.09", "O 131 (GaZn3) 2.96 0.56 0.03", "Ga 40 (4 O) 3.04 0.05 0.12", "O 79 (In2Ga) 3.06 -0.20 0.24", "Zn 70 (4 O) 3.22 0.37 0.11", "Ga 36 (4 O) 3.50 0.31 0.14", "O 147 (InGaZn) 3.77 -0.07 0.27", "O 128 (In3Zn) 3.77 -0.16 0.07", "O 139 (In3Zn) 3.78 0.38 0.00", "O 136 (InZn3) 3.86 0.38 0.23", "O 83 (In3Zn) 3.88 0.19 0.12"]}, "initial-state_shifts_in_r²SCAN_of_the_cell's_94_O_other_than_a_hydroxyl's": {"mean_change_from_the_perfect_film_of_the_14_within_4_Å_eV": 0.19, "greatest_eV": {"here": 1.34, "at_the_same_sites_in_the_perfect_film": 0.95}, "number_over_+0.8_eV": {"here": 2, "at_the_same_sites_in_the_perfect_film": 2}}, "rough_addition_to_the_shifts_beside_the_defect_if_it_were_alone,_with_no_background_or_free_carriers,_as_a_point_charge_in_the_film's_calculated_static_permittivity_eV": 0.37, "mean_seconds_for_one_hole_on_16_vCPUs,_with_the_last_two_starting_from_r²SCAN's_orbitals": {"the start in PBEsol": 278, "r²SCAN": 489, "LAK": 689, "HSE06": 2948}, "run_times": ["r²SCAN ground state, with core levels and field gradients, in VASP, 2 runs (168 to 169 atoms): 453 to 530 s each on 16 vCPUs (Intel Xeon).", "single points with a core hole in r²SCAN, then LAK, then HSE06, in VASP, 2 runs (169 atoms): 4,132 to 4,679 s each on 16 vCPUs (AMD EPYC, Intel Xeon).", "LAK ground state, with core levels and field gradients, in VASP (169 atoms): 1,002 s on 16 vCPUs (AMD EPYC).", "HSE06 ground state, with core levels and field gradients, in VASP (169 atoms): 4,492 s on 16 vCPUs (Intel Xeon)."]}